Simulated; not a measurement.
{"formula": "Sr13Mg2", "space_group": "P-1", "property": "orbital make-up of the electronic states", "method": {"name": "r²SCAN, with Löwdin's projections of the states", "program": "our DFT code", "known_error": "In our tests on 61 crystals, our DFT code and VASP agreed within 0.05 eV on a centre and 1 point on a share nine times in ten, but another choice of orbitals often changes a share by 10 to 60% of itself, and typically moves a centre by 0.1 eV, or by 0.3 for an early metal's d and 0.7 for a metal's p."}, "notes": ["Our DFT code projects the states on free atoms' orbitals, made orthogonal by Löwdin's method, and our own script averages over energy, so counts and shares are approximate."], "caution": "The crystal's structure or ground state is in some doubt; see the notes after the results.", "values": {"shares_at_the_fermi_level_percent": null}, "structure": {"cell": {"a": 7.554, "b": 9.936, "c": 11.344, "alpha": 69.35, "beta": 77.67, "gamma": 81.54}, "sites": [["Sr", "1a", 0, 0, 0], ["Sr", "2i", 0.0378, 0.4183, 0.7027], ["Sr", "2i", 0.2141, 0.1759, 0.2357], ["Sr", "2i", 0.2572, 0.5992, 0.937], ["Sr", "2i", 0.2723, 1.0016, 0.6391], ["Sr", "2i", 0.4426, 0.3844, 0.411], ["Sr", "2i", 0.4769, 0.7973, 0.1576], ["Mg", "2i", 0.1402, 0.7781, 0.4653]], "relaxed_in": "r²SCAN", "starting_structure": "a calculated one from the Alexandria database"}, "ground_state": {"method": "r²SCAN", "program": "our DFT code", "energy_above_hull_meV_per_atom": 30, "magnetic_order": "ferromagnetic", "kind_of_order_is_decided_in_this_method": false}, "notes_on_the_results": {"notes": ["This analysis names no shell of its elements.", "A run for this analysis departs from the ground state's: a moment differs by 2.11 μB. So one of the two isn't converged, or they are in different states. For that reason its figures, which follow, don't count as the crystal's values. States at the Fermi level, per eV and per atom of each element: Sr 4d 0.723. So the states there are 76% Sr 4d and 24% in other orbitals. The d shell of Sr is wide enough to take in part of its neighbours' states, so its share can be too high. All the states, of both spins, per eV and atom: 0.823 at the Fermi level. Below it they average 0.844 over 0.3 eV and 0.800 over 1.5 eV, and above it 0.983 and 1.269. Within 1.5 eV of the Fermi level, and averaged over about 0.1 eV, that density is highest (1.51) at +0.60 eV. It is lowest (0.59) at the lower end of that range.", "The remaining notes are on the crystal's structure and ground state.", "The magnetic order is undecided, since a rougher run with opposed spins, which are slight within the atomic spheres, ended near or below parallel spins and wasn't followed up. DFT often gives a metal weak moments that the real one lacks, so this one's may not be real.", "A distortion to a lower symmetry shifts atoms by up to 0.02 Å, which is averaged out in the structure that is given."]}, "run_times": {"this_property": ["Our DFT code, r²SCAN single point with density of states, 2 runs (15 atoms, 441-point k-mesh for the density of states, spin-polarised): 28 min (80 k-points) and 1.7 h (240 k-points) on 32 vCPUs."]}}